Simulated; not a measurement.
{"material": "amorphous Sn₁₀Si₅S₈₅", "nominal_atomic_percent": {"S": 85.0, "Si": 5.0, "Sn": 10.0}, "how_its_cells_were_made": "A learned potential (a NEP) cooled 6 melts of about 100 atoms (starting temperature 1200 K) at 0.7 K/ps, under 0.3 GPa, and another, PET-MAD, annealed them. VASP, in r²SCAN+rVV10 without spin, then relaxed each glass's atoms and volume at 0 K. The melts were cooled under a load, which was chosen to bring six trial glasses near their measured densities. So fast a quench leaves more disorder than a real glass has, and the composition may really crystallise or unmix.", "cell": "Number 2 of 6. One cell's values scatter about the glass's.", "atoms_in_the_cell": {"S": 85, "Si": 5, "Sn": 10}, "structure": {"method": "A learned potential's quench, last relaxed in r²SCAN+rVV10 by our DFT code.", "cubic_cell_side_angstrom": 13.875, "positions_angstrom": {"S": [[3.43, 8.15, 3.55], [13.02, 12.25, 6.8], [2.47, 13.81, 7.32], [1.75, 3.2, 1.84], [9.55, 2.66, 1.1], [10.53, 9.22, 6.11], [11.78, 7.41, 12.94], [4.71, 9.3, 0.29], [11.44, 10.8, 12.19], [11.95, 1.74, 12.35], [4.68, 9.82, 10.59], [8.14, 8.99, 2.75], [8.64, 3.82, 8.84], [4.63, 11.11, 3.48], [0.51, 6.8, 2.6], [10.12, 7.18, 11.6], [9.93, 12.0, 3.9], [9.89, 0.68, 8.9], [12.15, 2.75, 7.39], [9.98, 8.48, 7.94], [8.04, 5.25, 7.46], [2.18, 8.42, 7.11], [6.72, 8.44, 5.98], [0.57, 11.55, 8.05], [9.77, 5.17, 11.58], [3.94, 12.38, 7.18], [1.36, 6.72, 13.28], [8.75, 4.68, 5.62], [5.03, 1.28, 11.72], [3.56, 0.3, 10.63], [5.07, 2.06, 3.43], [12.91, 11.12, 5.06], [7.46, 2.68, 1.16], [3.87, 12.94, 3.82], [1.02, 1.72, 5.1], [10.71, 5.31, 5.67], [1.13, 11.75, 12.17], [2.84, 13.63, 2.13], [11.9, 3.62, 5.57], [4.69, 3.31, 11.43], [5.85, 1.82, 7.88], [13.45, 10.33, 9.51], [13.64, 3.41, 2.28], [2.86, 1.4, 5.86], [12.87, 1.49, 2.0], [9.3, 10.12, 8.96], [11.02, 12.98, 9.66], [10.72, 1.16, 7.15], [1.43, 1.28, 12.98], [5.48, 12.33, 12.98], [5.11, 5.34, 0.79], [1.87, 3.18, 8.86], [5.95, 6.06, 2.5], [1.87, 8.28, 2.16], [4.71, 5.57, 8.09], [8.64, 13.7, 12.79], [11.61, 12.92, 0.84], [0.11, 8.17, 7.07], [11.62, 5.95, 0.39], [7.71, 10.16, 12.19], [13.83, 1.65, 11.57], [7.29, 12.2, 5.85], [9.58, 7.58, 2.98], [10.08, 4.02, 2.53], [4.81, 5.3, 4.07], [1.23, 5.48, 11.66], [5.69, 3.59, 4.71], [7.24, 12.49, 9.76], [3.44, 9.82, 4.65], [7.32, 7.12, 9.9], [0.76, 6.68, 10.06], [5.59, 9.52, 7.29], [13.54, 6.68, 5.76], [11.71, 9.67, 1.67], [0.65, 10.89, 0.12], [7.03, 13.2, 2.35], [10.38, 4.42, 9.74], [1.37, 4.34, 7.22], [2.05, 3.14, 13.69], [8.41, 1.39, 4.45], [4.45, 6.38, 11.33], [13.01, 7.49, 3.92], [6.47, 6.81, 11.7], [0.54, 11.63, 3.78], [1.13, 10.18, 10.79]], "Si": [[5.53, 10.23, 12.46], [8.16, 13.15, 4.18], [7.33, 12.3, 11.92], [7.03, 1.42, 2.82], [12.39, 11.02, 0.2]], "Sn": [[11.01, 13.28, 12.12], [2.4, 6.3, 8.26], [4.33, 3.35, 9.0], [5.18, 13.6, 8.92], [9.61, 11.16, 1.46], [8.41, 10.09, 5.14], [3.77, 7.11, 13.55], [9.04, 5.88, 1.11], [0.67, 0.15, 3.23], [6.88, 9.54, 9.41]]}}, "density": {"method": "The volume that VASP's r²SCAN+rVV10 gave after the learned potential's quench.", "known_error": "It was about 4% under the measured density in 32 chalcogenide glasses and films.", "g_per_cm3": 2.52}, "thermal_conductivity": {"method": "Calculated by the harmonic theory of Allen and Feldman, in r²SCAN+rVV10 without spin, by our plane-wave PAW DFT code. That relaxed the cell's atoms again at its volume, to 0.003 eV/Å, and found its force constants by perturbation theory, at 300 eV and Γ. They were interpolated to 4×4×4 wavevectors. The long-ranged forces of the Born charges are left out in this cell, where the filled and empty levels at that k-point, which may be a defect's, lie within 0.5 eV, and the levels there are smeared by 0.05 eV. A mode's diffusivity sums its couplings to the others by the heat flux, and we gave that sum's delta function a Gaussian's standard deviation of 0.62 meV, which is four spacings of the lower half of the modes. The modes have Bose–Einstein statistics, and the structure is frozen at every temperature. Anharmonicity, the long free paths of sound waves, any electrons' heat and a film's interfaces are left out.", "known_error": "It usually reads low, and it failed its check on changes. For about 35 chalcogenide glasses and films at room temperature, it gave a median of about 0.75 of the measured value, and 0.6 to 1.15 for eight in ten. Most bulk selenides read about 0.7, as did Ge₂Sb₂Te₅, the best-measured film, while one laboratory's films and two Te-rich glasses mostly read high. It followed the changes among bulk Ge–Ga–Se glasses, but among like tellurides it did worse than assuming none. Other temperatures are unchecked, and many such glasses soften or crystallise below 600 K.", "cautions": ["Some of these results are doubtful; see the notes after them."], "at_300_k_w_per_m_k": 0.163, "along_x_y_and_z_at_300_k_w_per_m_k": [0.128, 0.191, 0.169], "by_temperature_w_per_m_k": {"100 K": 0.144, "150 K": 0.154, "200 K": 0.159, "250 K": 0.161, "300 K": 0.163, "400 K": 0.164, "500 K": 0.165, "600 K": 0.165}, "notes_on_the_results": {"cautions": ["In this cell, some interpolated modes away from Γ are imaginary, and are left out."]}}, "run_times": ["r²SCAN+rVV10 relaxation, perturbation theory and Allen–Feldman sums in our DFT code (100 atoms): 497 s on 16 vCPUs (AMD EPYC)."]}